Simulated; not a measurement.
{"formula": "FeCl2F2", "space_group": "Cmmm", "property": "effective masses", "method": {"name": "r²SCAN+U+rVV10 without spin–orbit coupling or phonons, as the bare bands' conductivity masses, averaged over each edge's carriers at 300 K", "program": "The DFT code and BoltzTraP2 26.3.1", "known_error": "We have no test on magnets, whose masses depend strongly on the functional and the U."}, "notes": ["A carrier's mass is the harmonic mean over directions.", "The distance to the next band is the least at one k-point, among the states within 0.1 eV of the edge.", "The moments are held in their order, which a real crystal may have lost at 300 K. Another order, even of nearly the same energy, can halve or double a heavy mass.", "Values are capped at 50 mₑ. A heavier mass is only rough, and the interpolation's noise can make it far too light.", "The magnetic cell is 4 times as large as the crystal's primitive cell. That folds the bands, so the next band can be the same one, brought from another wavevector.", "These masses can depend strongly on the U, and with the same U two codes differed by a quarter in one of our tests. Real carriers in such a crystal may hop as small polarons, which are left out.", "The remaining notes are on the crystal's structure and ground state.", "In our tests on five chlorides and bromides, the gap in r²SCAN with a U was up to 1.5 eV too narrow. We have tested no fluoride, whose gap may be several eV too narrow.", "r²SCAN+U+rVV10 can choose the wrong magnetic order, or give one to a crystal that really has none."], "caution": "Some of these results are doubtful; see the notes after them.", "values": {"electron_mass_mₑ": 0.66, "electron_masses_by_direction_mₑ": {"along c": 0.22, "along b": "over 50", "along a": "over 50"}, "electron_density_of_states_mass_mₑ": 7.4, "effective_density_of_conduction_states_at_300_K_per_cm3": 5.1e+20, "distance_to_the_next_conduction_band_of_its_spin_eV": 0.13, "hole_mass_mₑ": 0.44, "hole_masses_by_direction_mₑ": {"along c": 0.15, "along b": 47, "along a": "over 50"}, "hole_density_of_states_mass_mₑ": 6.4, "effective_density_of_valence_states_at_300_K_per_cm3": 4e+20, "distance_to_the_next_valence_band_of_its_spin_eV": 0.02}, "structure": {"cell": {"a": 7.464, "b": 8.353, "c": 2.907}, "sites": [["Fe", "2a", 0, 0, 0], ["Cl", "4i", 0, 0.2872, 0], ["F", "4h", 0.171, 0, 0.5]], "relaxed_in": "r²SCAN+U+rVV10 (U = 2.5 eV on Fe)", "starting_structure": "a calculated one, made by putting other elements into a structure from the Materials Project or the Crystallography Open Database and relaxing it with the learned potential PET-OMat"}, "ground_state": {"method": "r²SCAN+U+rVV10", "program": "dft", "energy_above_hull_meV_per_atom": 196, "magnetic_order": "antiferromagnetic"}, "notes_on_the_results": {"notes": ["Electrons: 0.22 mₑ along c, 100 along b and 320 along a, with a harmonic mean of 0.66. Their density-of-states mass, with all bands and valleys, is 7.42 mₑ. At the edge's own wavevector, the next band of its spin lies 0.24 eV higher. Among the states within 0.1 eV of the edge, that vertical distance falls to about 0.13 eV.", "Holes: 0.15 mₑ along c, 47.2 along b and over 50 along a, with a harmonic mean of 0.44. Their density-of-states mass, with all bands and valleys, is 6.38 mₑ. At the edge's own wavevector, the next band of its spin lies 0.10 eV lower. Among the states within 0.1 eV of the edge, that vertical distance falls to about 0.02 eV.", "The gap of these bands, 0.76 eV, is well under HSE06's, 1.78, but HSE06 can overstate the gaps of such compounds, so either may be the nearer.", "The remaining notes are on the crystal's structure and ground state.", "In its magnetic order, a distortion shifts atoms by up to 0.09 Å, which is averaged out in the structure that is given."]}, "run_times": {"this_property": ["r²SCAN+U+rVV10 single point with band energies, 7 runs (20 atoms, 120 k-points, spin-polarised): from 23 s (bands at 2 k-points) to 96 s (bands at 320 k-points) on 16 vCPUs, summing to 6.4 min.", "BoltzTraP2, band interpolation and Boltzmann transport (20 atoms, 12 bands, 837 irreducible k-points): 26 s on 4 vCPUs (Intel Xeon).", "Together these used 1.7 vCPU-hours."]}}